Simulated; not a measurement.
{"material": "amorphous Ge₃₀Si₁₁Te₅₁S₈", "family": "selector and phase-change alloys", "design": {"base": "Te", "second": "Si", "second_percent": 11, "third": "Ge", "third_percent": 30, "fourth": "S", "fourth_percent": 8}, "nominal_atomic_percent": {"Ge": 30.0, "S": 8.0, "Si": 11.0, "Te": 51.0}, "method": "One cell of this glass, which learned potentials quenched from the melt and DFT then relaxed. One cell's values scatter about the glass's. The melts were cooled under a load, which was chosen to bring six trial glasses near their measured densities. So fast a quench leaves more disorder than a real glass has, and the composition may really crystallise or unmix. VASP then calculated the cells in r²SCAN+rVV10 at one k-point, without spin. A cell counts as relaxed if no force is over 0.15 eV/Å. A learned potential proposes how the ions follow a strain or a field, and directions in which it slides are pinned. That can leave one cell's modulus a fifth too high. The moduli are Voigt's averages, an upper bound. Neighbours are counted within 0.4 Å of the sum of their covalent radii but not across four-membered rings, and their means are over the atoms. The mean bond length averages each kind of bond's median. The formation energy is from the elements' crystals and molecules, whose runs had their own cutoff and k-meshes, with no correction. The electrons' responses are plain r²SCAN's. The spectrum is of independent electrons on a finer mesh, with the empty bands raised by HSE06's shift. Tauc's line is fitted where α is 100,000 to 400,000 per cm. The index is at 1550 nm, from that spectrum alone. The index leaves out the defects' absorption, below the Tauc gap or under 0.25 eV in r²SCAN. A nearly gapless cell's index can be a fifth from the others'.", "check_against_measurements": {"summary": "Against measurements on chalcogenide films and glasses, this method's mean error, and its root-mean-square error in a change, were: density 3% low and 4% (32 cases, and 1 with no value); Young's modulus 14% low and 20% (32 cases); index 7% high and 11% (18 cases); dielectric constant κ 4% high and 24% (8 cases, and 2 with no value); Tauc gap 22% low and 29% (27 cases). Over amorphous materials of all sorts, they were 1% high and 2% for 50 bond lengths, and 1% high and 13% for 53 coordination numbers. Between like materials the Tauc gap did no better than predicting no change. There were too few cases to judge dielectric constant κ. No formation energy or thermal conductivity was compared.", "properties": {"density": {"bar": "met", "least_change_taken_as_resolved": "10%"}, "Young's modulus": {"bar": "missed, with an error in a change of 20%, against a bar of 13% and 44% for predicting no change", "least_change_taken_as_resolved": "22%"}, "refractive index": {"bar": "missed, with an error in a change of 11%, against a bar of 3.5% and 22% for predicting no change", "least_change_taken_as_resolved": "13%"}, "mean bond length": {"bar": "missed, with an error in a change of 2.7% among films, against a bar of 2% and 22% for predicting no change", "least_change_taken_as_resolved": "4%"}, "mean coordination number": {"bar": "missed, with an error in a change of 13% (15% among films), against a bar of 10% and 69% for predicting no change", "least_change_taken_as_resolved": "17%"}}, "failed": {"Tauc gap, between like materials": "an error in a change of 29%, against a bar of 9% and 24% for predicting no change"}}, "atoms_in_the_cell": {"Ge": 30, "S": 8, "Si": 11, "Te": 51}, "density_g_per_cm3": 4.821, "youngs_modulus_gpa": 22.852, "mean_coordination": 2.82, "mean_bond_length_angstrom": 2.601, "formation_energy_ev_per_atom": -0.044, "static_dielectric_constant": 20.518, "refractive_index": 3.775, "tauc_gap_ev": 0.777, "bulk_modulus_gpa": 15.273, "shear_modulus_gpa": 9.136, "electronic_dielectric_constant": 12.382, "hse06_gap_between_levels_at_gamma_ev": 0.565, "failures": [], "structure_from_the_learned_potential": {"cubic_cell_side_angstrom": 14.642, "positions_angstrom": {"Ge": [[4.696, 11.142, 0.732], [4.306, 11.535, 3.158], [13.655, 1.713, 2.311], [1.07, 11.443, 9.771], [14.011, 4.109, 2.333], [12.595, 12.847, 6.923], [13.838, 9.877, 8.96], [1.271, 2.263, 13.418], [12.39, 9.478, 5.58], [0.112, 5.792, 13.794], [9.996, 5.243, 7.841], [4.077, 6.71, 8.334], [7.927, 6.057, 9.376], [13.915, 7.832, 12.435], [2.285, 3.761, 10.242], [11.176, 6.121, 4.127], [3.08, 2.129, 2.703], [10.73, 9.439, 2.386], [12.143, 2.656, 5.724], [5.117, 3.377, 14.224], [14.118, 0.437, 9.793], [9.842, 3.472, 2.177], [8.896, 0.54, 8.333], [3.919, 7.137, 0.325], [0.405, 5.913, 7.485], [9.605, 11.605, 13.593], [0.597, 12.837, 2.263], [10.704, 11.864, 2.848], [12.134, 2.797, 13.476], [6.371, 0.187, 1.365]], "S": [[5.401, 12.585, 7.527], [7.991, 5.388, 0.166], [8.326, 10.516, 6.778], [9.62, 2.22, 0.15], [5.357, 0.324, 9.752], [8.662, 2.501, 9.476], [13.855, 10.649, 0.309], [3.465, 0.683, 6.72]], "Si": [[8.612, 3.687, 13.624], [10.554, 2.83, 10.407], [5.467, 9.428, 9.394], [1.219, 10.043, 14.427], [6.414, 4.452, 1.314], [12.673, 9.665, 13.434], [7.732, 10.327, 4.719], [6.12, 12.969, 9.523], [5.292, 0.071, 7.62], [3.309, 2.783, 7.21], [7.432, 9.024, 8.08]], "Te": [[3.708, 3.994, 5.04], [1.791, 0.387, 11.292], [7.237, 2.98, 3.115], [14.257, 3.887, 11.937], [10.969, 13.164, 0.66], [5.354, 9.04, 13.963], [1.88, 11.251, 3.973], [10.206, 4.811, 11.997], [6.558, 12.627, 14.456], [4.822, 3.754, 8.905], [0.917, 3.007, 7.934], [8.608, 13.082, 9.807], [14.336, 12.995, 11.634], [5.492, 7.34, 10.774], [11.505, 10.867, 8.152], [13.629, 5.015, 4.718], [12.15, 4.029, 8.871], [11.388, 0.473, 7.496], [6.821, 6.88, 6.917], [13.891, 0.741, 14.56], [0.15, 8.978, 6.657], [12.47, 5.286, 0.626], [12.879, 8.245, 3.093], [0.413, 13.303, 7.671], [10.397, 9.0, 14.456], [12.907, 12.323, 4.285], [3.374, 9.46, 8.06], [10.854, 7.363, 6.48], [12.873, 7.675, 10.06], [8.442, 12.602, 3.881], [11.749, 11.246, 11.746], [9.713, 3.725, 5.708], [7.226, 1.105, 6.433], [2.604, 6.389, 5.847], [1.507, 9.204, 12.084], [5.468, 11.236, 11.173], [6.738, 2.624, 12.353], [5.296, 9.736, 4.729], [11.294, 1.307, 3.378], [11.409, 0.846, 11.569], [0.984, 0.626, 3.676], [5.114, 6.232, 2.453], [1.748, 8.131, 1.38], [2.43, 12.273, 14.542], [9.172, 8.47, 9.788], [1.771, 6.383, 9.807], [1.755, 4.175, 1.42], [3.643, 5.237, 13.124], [5.032, 13.98, 3.575], [8.526, 8.42, 3.244], [3.954, 1.117, 0.201]]}}, "structure_relaxed_by_dft": {"cubic_cell_side_angstrom": 14.716, "positions_angstrom": {"Ge": [[4.712, 11.203, 0.741], [4.251, 11.541, 3.167], [13.624, 1.755, 2.276], [1.062, 11.559, 9.805], [14.06, 4.146, 2.323], [12.634, 12.886, 6.915], [13.955, 9.933, 8.969], [1.243, 2.235, 13.459], [12.548, 9.525, 5.59], [0.158, 5.863, 13.896], [10.052, 5.338, 7.821], [4.156, 6.704, 8.468], [8.004, 6.041, 9.429], [14.02, 7.867, 12.532], [2.231, 3.789, 10.357], [11.24, 6.151, 4.177], [3.025, 2.11, 2.748], [10.808, 9.443, 2.454], [12.212, 2.752, 5.772], [5.151, 3.413, 14.282], [14.083, 0.327, 9.784], [9.986, 3.591, 2.114], [8.949, 0.494, 8.348], [3.946, 7.201, 0.283], [0.436, 5.996, 7.494], [9.635, 11.571, 13.679], [0.555, 12.947, 2.147], [10.712, 11.887, 2.889], [12.168, 2.862, 13.498], [6.463, 0.152, 1.587]], "S": [[5.43, 12.647, 7.569], [8.049, 5.436, 0.075], [8.336, 10.47, 6.852], [9.783, 2.32, 0.07], [5.393, 0.303, 9.792], [8.741, 2.516, 9.418], [13.889, 10.656, 0.336], [3.5, 0.71, 6.775]], "Si": [[8.689, 3.738, 13.628], [10.614, 2.896, 10.361], [5.525, 9.465, 9.53], [1.201, 10.119, 14.532], [6.479, 4.511, 1.248], [12.742, 9.682, 13.509], [7.738, 10.293, 4.799], [6.147, 13.024, 9.558], [5.312, 0.063, 7.664], [3.315, 2.814, 7.238], [7.451, 9.021, 8.183]], "Te": [[3.687, 3.999, 5.033], [1.662, 0.327, 11.333], [7.346, 3.059, 3.046], [14.386, 3.963, 11.995], [10.983, 13.166, 0.684], [5.483, 9.116, 14.096], [1.779, 11.327, 3.901], [10.251, 4.872, 11.96], [6.678, 12.663, 0.008], [4.851, 3.812, 8.917], [0.928, 3.017, 7.99], [8.636, 13.123, 9.863], [14.297, 13.01, 11.664], [5.486, 7.344, 10.887], [11.607, 10.923, 8.207], [13.718, 5.042, 4.757], [12.221, 4.12, 8.83], [11.413, 0.463, 7.441], [6.79, 6.864, 7.014], [13.838, 0.771, 14.584], [0.212, 8.977, 6.674], [12.546, 5.415, 0.621], [12.998, 8.258, 3.163], [0.412, 13.281, 7.632], [10.478, 9.001, 14.579], [12.943, 12.446, 4.275], [3.43, 9.424, 8.202], [10.914, 7.482, 6.502], [13.049, 7.727, 10.12], [8.499, 12.589, 4.053], [11.728, 11.217, 11.795], [9.748, 3.821, 5.672], [7.248, 1.101, 6.463], [2.76, 6.425, 5.997], [1.545, 9.3, 12.195], [5.541, 11.311, 11.261], [6.79, 2.608, 12.433], [5.282, 9.768, 4.775], [11.266, 1.384, 3.38], [11.486, 0.927, 11.57], [0.867, 0.634, 3.645], [5.166, 6.27, 2.41], [1.919, 8.358, 1.497], [2.401, 12.381, 14.634], [9.229, 8.439, 9.846], [1.837, 6.432, 9.837], [1.749, 4.174, 1.43], [3.614, 5.24, 13.169], [4.874, 14.015, 3.625], [8.578, 8.422, 3.29], [4.109, 1.113, 0.312]]}}, "run_times": ["melt and quench on a learned NEP in LAMMPS, and an anneal on PET-MAD-S 1.6, 6 runs (100 atoms): 842 to 1,146 s each on 4 vCPUs (AMD EPYC, Intel Xeon).", "r²SCAN+rVV10 relaxation in VASP, 6 runs (100 atoms): 516 to 2,302 s each on 16 vCPUs (AMD EPYC, Intel Xeon).", "r²SCAN response to a field in VASP, 4 runs (100 atoms): 3,343 to 5,955 s each on 16 vCPUs (AMD EPYC).", "r²SCAN+rVV10 force constants in VASP, 4 runs (100 atoms): 552 to 932 s each on 16 vCPUs (AMD EPYC, Intel Xeon).", "r²SCAN+rVV10 elastic constants in VASP, 6 runs (100 atoms): 986 to 2,489 s each on 16 vCPUs (AMD EPYC, Intel Xeon).", "HSE06 levels in VASP, 4 runs (100 atoms): 157 to 200 s each on 16 vCPUs (AMD EPYC, Intel Xeon).", "r²SCAN optical spectrum in VASP, 4 runs (100 atoms): 597 to 982 s each on 16 vCPUs (AMD EPYC, Intel Xeon)."]}